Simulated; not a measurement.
{"formula": "Ba2YbTaO6", "space_group": "R-3", "property": "band gap", "method": {"name": "HSE06, without phonons or spin–orbit coupling", "program": "dft", "known_error": "We have no test on such magnets, and in our tests on 44 magnetic insulators of 3d metals HSE06 missed the measured gap by 0.7 eV on average."}, "notes": ["The least direct gap is taken within one spin.", "HSE06's band edges were sought on its k-mesh, at points where the ground state's bands lie at or near their edges, and where its own levels pointed to a narrower gap. So a place that symmetry doesn't fix is usually taken from those bands, and is only rough.", "Spin–orbit coupling, which is left out, splits a partly filled f shell, and may change this gap markedly.", "Coordinates of k are in the reciprocal axes of the conventional cell.", "The remaining notes are on the crystal's structure and ground state.", "r²SCAN binds trivalent Yb too weakly, by about 0.6 eV for each Yb atom beyond its usual error, and divalent YbCl₂ by 0.4, in our tests against measurement. It also puts Yb's filled 4f levels too high, which narrows the gap of a compound of divalent Yb or closes it.", "r²SCAN can choose the wrong magnetic order, or give one to a crystal that really has none."], "caution": "The crystal's structure or ground state is in some doubt; see the notes after the results.", "structure": {"cell": {"a": 5.946, "c": 14.504}, "sites": [["Ba", "6c", 0, 0, 0.2503], ["Yb", "3a", 0, 0, 0], ["Ta", "3b", 0, 0, 0.5], ["O", "18f", 0.0176, 0.4929, 0.2461]], "relaxed_in": "r²SCAN", "starting_structure": "a guess, made by putting other elements into another crystal's structure, and relaxing or resizing it with learned potentials"}, "values": {"band_gap_eV": 4.92, "gap_type": "indirect", "valence_top_at": "Γ", "conduction_bottom_at": "zone-boundary point k = (0, 0, 1.5)", "least_direct_gap_eV": 5.03, "least_direct_gap_at": "near k = (0, 0.2, 0.4)", "band_gap_with_spin_orbit_eV": null}, "ground_state": {"method": "r²SCAN", "program": "dft", "energy_above_hull_meV_per_atom": 0, "band_gap_eV": 0.88, "band_gap_with_spin_orbit_eV": 0.68, "magnetic_order": "ferromagnetic", "kind_of_order_is_decided_in_this_method": false}, "notes_on_the_results": {"notes": ["Both edges belong to the minority spin.", "HSE06 with spin–orbit coupling isn't set up here for magnets. The change that the coupling makes in r²SCAN would leave a gap of 4.72 eV, but what it does to this partly filled shell there needn't hold in HSE06.", "The remaining notes are on the crystal's structure and ground state.", "The crystal's relaxation began in space group I4/m with 10 atoms in the primitive cell, and didn't keep that symmetry.", "The magnetic order is undecided, since the lowest states are too close to rank with confidence.", "The gap depends on the order: in r²SCAN and on the same k-points, another state, with opposed spins and no net moment, has a gap that is 0.11 eV wider.", "The starting and relaxed structures are both distorted forms of one more symmetric crystal, but about different axes of it. The given structure, and any values by direction, are those of one domain of that distortion. A mixture of domains, or warmth, could average the distortion out."]}, "run_times": {"this_property": ["HSE06 single point with band energies, with its SCF unconverged (10 atoms, 60 k-points, bands at 9 k-points, spin-polarised): 69 s on 16 vCPUs (Intel Xeon).", "HSE06 single point with band energies (10 atoms, 60 k-points, bands at 9 k-points, spin-polarised): 14 min on 16 vCPUs (Intel Xeon).", "Together these used 4.0 vCPU-hours."]}}